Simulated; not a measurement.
{"step": "Mo(N(CH3)2)4* → Mo(N(CH3)2)3* + N(CH3)2*", "face": "Mo(111)", "about": "Part of a network of reactions for the thermal atomic layer deposition of Mo on itself. The slab was cut from the crystal at rev-vdW-DF2's lattice (a = 3.149 Å), and is 9.7 Å thick, with its lowest 50% of atoms held. In rev-vdW-DF2 its surface energy is 8% above that of the lowest face that was tried, (110). In rev-vdW-DF2's tests of this slab with Cl, CO and an adatom, a finer k-mesh than the energies' moved an energy of adsorption by up to 0.03 eV (1.5%), a wider cell (where the site was the same) by 0.010 eV (0.6%), and more held layers by 0.06 eV (3.7%), where the percentages are of those energies' mean size.", "method": "Plane-wave PAW DFT in our DFT code. rev-vdW-DF2 made the structures and vibrations, from starts that learned potentials proposed, and r²SCAN+rVV10, optB88-vdW and RPBE are single points on those structures. optB88-vdW is close kin to rev-vdW-DF2, so their agreement shows little, and RPBE has no dispersion, so it binds large fragments too weakly. A star marks what is adsorbed. Each fragment is alone in its cell on a clean face, where a film that grows is crowded and rough. Energies are electronic, with no zero-point energy unless they say so. The slab is Mo108, with its lowest 54 atoms held, in a cell of 1.55 nm² by 27.5 Å, with a dipole correction. Its k-mesh is 2×2 shifted for structures and 2×2 shifted for energies, which are extrapolated from a Gaussian smearing of 0.2 eV. Each energy had a search for lower electronic states. rev-vdW-DF2's also tested for a magnet, and the other methods have spin only where it found one. Wavenumbers are with the slab held still, so by the reduced mass the stretch of a bond to one of its atoms is too low, by up to about half where that atom is much the lighter. Reactants and products are each at their lowest found, and apart, from runs that aren't among those timed here. For a metal complex that any cycle doses, a whole silane, H2, O2, O3 and N2O, that is only among the forms in which it lands from the gas. Free molecules and solids were relaxed in rev-vdW-DF2 too, in cells and meshes of their own, and each method has one cutoff for them and the slab. Atoms count as bonded within 1.22 times the sum of their covalent radii plus 0.1 Å, and hollows of different stacking aren't told apart.", "search": "The learned potential PET-MAD began 18 scans and 40 guesses with the bonds half made, and refined the lowest, which it also tried at 24 other places. Another learned potential climbed from 32 copies of the lowest tops. DFT tried 2 of the lowest paths, and a lower one may exist. Moves between sites and conformers are taken to be faster than the step. One calculator jumped between all these structures, which is the likely cause of any warning on its trajectory's energy.", "known_errors": ["Against 15 barriers of small molecules on Ru, Rh, Ir and NiAl, derived from measurements (three are those of functionals that match molecular beams, one of them RPBE), the mean absolute error was 0.41 eV (46% of the mean size) in rev-vdW-DF2, 0.50 (55%) in r²SCAN+rVV10, 0.35 (39%) in optB88-vdW and 0.16 (18%) in RPBE. On average rev-vdW-DF2 put the 7 from the gas 0.56 eV (77%) too low, the 5 splittings on the surface 0.29 eV (31%) too low and the 3 recombinations 0.28 eV (22%) too high. In rev-vdW-DF2, 29 differences between them of over 0.2 eV (0.87 on average) were 58% off, and 86% had the right sign. So rev-vdW-DF2 missed our pass mark (0.2 eV and 25%, with differences under 50% off and 85% right in sign). RPBE met it. Trends between faces are barely tested. No measured case had a halogen, a precursor or a large ligand, or was on Mo or a silicide.", "In all 26 whole reactions that were checked against tabulated enthalpies (of metal halides, carbonyls and RuO₄), all four methods put the way from the gaseous precursor to the film too far uphill, by a mean 1.6 to 1.9 eV a molecule (47% to 57% of the mean size). Their spread doesn't show this error, and how it's shared among the steps is unknown.", "A random 162 steps were searched again on PET-MAD alone, about three times as hard and from another seed. In rev-vdW-DF2 its top was over 0.1 eV lower (about 14% of a typical barrier) in 24, and that much higher in 11. Only 10 of the lower ones were converged saddles that lead to the products, and those were at most 0.5 eV lower.", "As a test of the program alone, VASP made r²SCAN+rVV10 single points on the same structures for 1099 steps of smaller fragments without spin. Its barriers differed from our DFT code's by a mean 0.004 eV (0.6% of their mean size), and by at most 0.03."], "outcome": "The top is a saddle that was converged on DFT's forces, with a negative curvature along its mode. DFT relaxations from its two sides gave the structures before and after it. Those could stop at 0.05 eV/Å, so either may be a shelf and no true minimum.", "top_above_the_reactants_eV": {"rev-vdW-DF2": 0.01, "r²SCAN+rVV10": 0.02, "optB88-vdW": 0.0, "RPBE": -0.04, "range": "0.06 eV, of values near zero (0.02 eV without RPBE)"}, "top_above_the_free_molecule_eV": {"rev-vdW-DF2": -3.57, "r²SCAN+rVV10": -3.98, "optB88-vdW": -3.58, "RPBE": -0.45, "range": "3.53 eV, 122% of their mean size (0.41 eV without RPBE)", "signs": "agree"}, "reaction_energy_eV": {"rev-vdW-DF2": -3.11, "r²SCAN+rVV10": -3.28, "optB88-vdW": -3.07, "RPBE": -3.34, "range": "0.27 eV, 8% of their mean size (0.21 eV without RPBE)", "signs": "agree"}, "rates": {"about": "By transition-state theory, at kT/h over the highest in free energy of the top and the two sides, with no tunnelling, diffusion or count of equivalent paths. Where two fragments meet, a constant is per site, and is to be multiplied by both coverages. The adsorbate's atoms vibrate harmonically on a rigid slab, with imaginary modes and those under 50 cm⁻¹ raised to that, which understates the entropy of what is loosely bound.", "°C": [200, 300, 400], "forward": {"rev-vdW-DF2_zero_point_change_to_the_top_eV": -0.01, "rev-vdW-DF2_prefactor_over_the_top_at_300_°C_per_s": "3.1e+12", "log10_rate_constant_per_s": {"rev-vdW-DF2": [12.4, 12.4, 12.5], "r²SCAN+rVV10": [12.3, 12.4, 12.4], "optB88-vdW": [12.5, 12.6, 12.6], "RPBE": [12.9, 12.9, 12.8], "range": [0.6, 0.5, 0.4], "range_without_RPBE": [0.2, 0.2, 0.2]}}, "backward": {"rev-vdW-DF2_zero_point_change_to_the_top_eV": 0.0, "rev-vdW-DF2_prefactor_over_the_top_at_300_°C_per_s": "1.1e+12", "log10_rate_constant_per_s": {"rev-vdW-DF2": [-21.2, -15.5, -11.4], "r²SCAN+rVV10": [-23.1, -17.0, -12.7], "optB88-vdW": [-20.7, -15.0, -11.0], "RPBE": [-23.2, -17.1, -12.8], "range": [2.5, 2.1, 1.8], "range_without_RPBE": [2.4, 2.0, 1.7]}}, "from_the_gas": {"about": "Of an ideal gas that is trapped at every collision, and then either leaves or takes this step, on 15 sites a nm².", "collisions_per_site_and_s_at_10_Pa": [4900.0, 4400.0, 4100.0], "log10_chance_per_collision": {"rev-vdW-DF2": [0.0, 0.0, 0.0], "r²SCAN+rVV10": [0.0, 0.0, 0.0], "optB88-vdW": [0.0, 0.0, 0.0], "RPBE": [-4.8, -5.5, -5.9], "range": [4.8, 5.5, 5.9], "range_without_RPBE": [0.0, 0.0, 0.0]}}}, "in_rev-vdW-DF2": {"apart": {"Mo(N(CH3)2)4*": "Mo to 5 Mo; N to 1 Mo (×3); C to 1 Mo; H to 1 Mo", "Mo(N(CH3)2)3*": "Mo to 7 Mo; N to 1 Mo (×3)", "N(CH3)2*": "N to 2 Mo"}, "along_the_path": {"before": {"eV_against_the_top_on_the_structures_mesh": -0.01, "parting_Mo1–N15_Å": 2.35, "bonded": "Mo to 5 Mo; N to 1 Mo (×3); C to 1 Mo; H to 1 Mo"}, "top": {"eV_against_the_top_on_the_structures_mesh": 0.0, "parting_Mo1–N15_Å": 2.57, "bonded": "Mo to 5 Mo; N to 1 Mo (×3); C to 1 Mo; H to 1 Mo"}, "after": {"eV_against_the_top_on_the_structures_mesh": -2.97, "parting_Mo1–N15_Å": 4.68, "bonded": "Mo to 7 Mo; N to 1 Mo (×3); N to 2 Mo"}}, "at_the_top": {"bonds_to_the_slab_Å": {"Mo1–Mo(s)": [2.8, 2.9, 3.14, 3.24, 3.3], "N6–Mo(s)": [2.1], "C7–Mo(s)": [2.49], "H9–Mo(s)": [2.05], "N15–Mo(s)": [2.06], "N33–Mo(s)": [2.1]}, "own_bonds_Å": {"Mo1–N6": 2.22, "C2–N6": 1.47, "N6–C7": 1.48, "C7–H9": 1.15, "Mo1–N15": 2.57, "C11–N15": 1.47, "N15–C16": 1.48, "Mo1–N24": 2.09, "C20–N24": 1.45, "N24–C25": 1.46, "Mo1–N33": 2.26, "C29–N33": 1.47, "N33–C34": 1.48}, "bader_charge_e": -0.79, "bader_charges_e": {"Mo1": 1.12, "C2": 0.31, "N6": -1.09, "C7": 0.23, "C11": 0.31, "N15": -1.07, "C16": 0.3, "C20": 0.34, "N24": -1.01, "C25": 0.34, "C29": 0.31, "N33": -1.07, "C34": 0.27}, "work_function_eV": {"clean": 4.27, "with_it": 3.48}, "d_band_centre_of_the_bonded_atoms_when_clean_eV": -0.15, "largest_move_of_a_slab_atom_Å": 0.18, "wavenumbers_cm-1": "88i 43 50 59 72 89 108 119 135 142 159 166 184 192 192 209 221 236 237 240 250 258 263 268 280 286 292 303 320 343 379 389 424 454 462 498 512 525 555 843 869 880 925 993 998 1004 1013 1045 1053 1056 1077 1086 1091 1093 1099 1101 1107 1110 1116 1152 1171 1183 1196 1316 1356 1364 1374 1377 1384 1386 1391 1391 1400 1404 1405 1407 1410 1418 1420 1423 1427 1436 1444 1449 1457 1469 1558 2424 2812 2822 2834 2842 2861 2864 2866 2871 2877 2899 2918 2924 2929 2934 2935 2960 2965 2977 2986 2996 3004 3147 3151", "structure_Å": "Mo1 0.00 0.00 1.68; C2 -1.22 2.85 2.60; H3 -0.73 2.78 3.58; H4 -2.12 3.49 2.67; H5 -0.52 3.35 1.90; N6 -1.57 1.53 2.04; C7 -2.87 1.00 2.50; H8 -3.42 1.74 3.10; H9 -3.57 0.75 1.62; H10 -2.78 0.04 3.03; C11 1.35 -3.35 2.61; H12 1.49 -3.31 3.71; H13 1.16 -4.41 2.33; H14 2.28 -3.06 2.11; N15 0.23 -2.51 2.17; C16 -0.96 -2.90 2.94; H17 -0.83 -2.69 4.02; H18 -1.85 -2.36 2.58; H19 -1.16 -3.98 2.82; C20 0.87 -0.77 4.51; H21 1.49 -0.06 5.10; H22 1.53 -1.34 3.87; H23 0.42 -1.45 5.26; N24 -0.15 -0.06 3.76; C25 -0.95 0.61 4.78; H26 -0.31 1.26 5.42; H27 -1.76 1.22 4.40; H28 -1.39 -0.15 5.46; C29 3.23 -0.17 2.52; H30 3.28 -0.31 3.61; H31 4.18 0.27 2.18; H32 3.13 -1.16 2.03; N33 2.11 0.69 2.11; C34 2.16 1.95 2.88; H35 1.68 2.77 2.31; H36 3.21 2.24 3.08; H37 1.62 1.85 3.84; Mo(s) -0.16 0.16 -1.55; Mo(s) 2.00 -1.11 -0.70; Mo(s) -2.35 1.37 0.09; Mo(s) -0.16 -2.34 0.16; Mo(s) 2.00 1.43 0.15"}}, "notes": ["Whatever has over nine atoms other than H is in a wider cell than the rest. Each energy is taken against its own cell's clean slab.", "In RPBE the top lies below the reactants or the products, so the barrier is only the rise to the higher of those."], "run_times": ["a search for a fragment's poses with the learned potential PET-MAD (145 atoms): 3,630 s on 16 vCPUs (AMD EPYC).", "a search for a step's saddles with the learned potential PET-MAD (145 atoms): 2,632 s on 16 vCPUs (Intel Xeon).", "rev-vdW-DF2 search for a saddle and its ends in our DFT code, with the learned potential PET-MAD choosing the steps, 2 runs (145 atoms): 3,097 to 14,023 s each on 16 vCPUs (AMD EPYC, Intel Xeon).", "rev-vdW-DF2 relaxation of a slab in our DFT code (108 atoms): 110 s on 16 vCPUs (AMD EPYC).", "rev-vdW-DF2 single point on a slab in our DFT code, with a search for lower electronic states, 3 runs (108 to 145 atoms): 54 to 3,071 s each on 16 vCPUs (AMD EPYC, Intel Xeon).", "r²SCAN+rVV10 single point on a slab in our DFT code, with a search for lower electronic states, 2 runs (108 to 145 atoms): 330 to 1,630 s each on 16 vCPUs (Intel Xeon).", "optB88-vdW single point on a slab in our DFT code, with a search for lower electronic states, 2 runs (108 to 145 atoms): 64 to 68 s each on 16 vCPUs (AMD EPYC).", "RPBE single point on a slab in our DFT code, with a search for lower electronic states, 2 runs (108 to 145 atoms): 70 to 177 s each on 16 vCPUs (AMD EPYC, Intel Xeon).", "searches for saddles and their ends with a learned potential, and not DFT (145 atoms): 34 s on one shared H100.", "rev-vdW-DF2 force constants of an adsorbate by finite differences in our DFT code, 7 runs (145 atoms): 1,252 to 2,553 s each on 16 vCPUs (AMD EPYC, Intel Xeon)."]}